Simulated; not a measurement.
{"formula": "Sr2MgRhO5", "space_group": "Cmc2_1", "property": "electric field gradients and quadrupole couplings", "method": {"name": "r²SCAN", "program": "dft", "known_error": "In our tests on 74 crystals, none a known magnet or with a U, 83 quadrupole couplings lay typically 10% from the measured ones, but small ones can be far off, and in four salts with nearly degenerate d orbitals Fe's Mössbauer splittings were mostly 1.6 to 3 times too large."}, "notes": ["The gradients are for atoms at rest. Vzz is the tensor's principal value of largest size. A coupling is the size of eQVzz/h, for the isotope's tabulated quadrupole moment Q (Stone, IAEA, INDC(NDS)-0833, 2021). A site's number counts its element's sites in the structure's order.", "The gradients are those of the magnetic state, whose order, uneven filling of the orbitals or slight distortion can give a site a gradient or an asymmetry that the structure's symmetry forbids. Where it makes a site's atoms differ, the largest is given. An NQR line leaves out the hyperfine field of that order, which would split it.", "The remaining notes are on the crystal's structure and ground state.", "r²SCAN can choose the wrong magnetic order, or give one to a crystal that really has none."], "caution": "Some of these results are doubtful; see the notes after them.", "structure": {"cell": {"a": 3.297, "b": 14.074, "c": 9.905}, "sites": [["Sr", "4a", 0, 0.1187, 0], ["Sr", "4a", 0, 0.126, 0.4269], ["Mg", "4a", 0, 0.4834, 0.2345], ["Rh", "4a", 0, 0.221, 0.706], ["O", "4a", 0, 0.0786, 0.6865], ["O", "4a", 0, 0.281, 0.0818], ["O", "4a", 0, 0.2886, 0.3297], ["O", "4a", 0, 0.368, 0.7085], ["O", "4a", 0, 0.4977, 0.4321]], "relaxed_in": "r²SCAN", "starting_structure": "a calculated one from the Alexandria database"}, "values": {"sites": {"Sr1": {"Vzz_1e21_V_per_m2": -10.6, "asymmetry": 0.68, "isotope": "87Sr", "quadrupole_coupling_size_MHz": 78.1, "highest_NQR_line_MHz": 12.5}, "Sr2": {"Vzz_1e21_V_per_m2": -6.97, "asymmetry": 0.1, "isotope": "87Sr", "quadrupole_coupling_size_MHz": 51.4, "highest_NQR_line_MHz": 8.56}, "Mg": {"Vzz_1e21_V_per_m2": 2.31, "asymmetry": 0.37, "Vzz_axis": "at 76° to its shortest bond (to O)", "isotope": "25Mg", "quadrupole_coupling_size_MHz": 11.1, "highest_NQR_line_MHz": 3.25}, "Rh": {"Vzz_1e21_V_per_m2": -8.22, "asymmetry": 0.78}, "O1": {"Vzz_1e21_V_per_m2": 10.8, "asymmetry": 0.23, "isotope": "17O", "quadrupole_coupling_size_MHz": 6.66, "highest_NQR_line_MHz": 1.98}, "O2": {"Vzz_1e21_V_per_m2": -9.15, "asymmetry": 0.92, "isotope": "17O", "quadrupole_coupling_size_MHz": 5.66, "highest_NQR_line_MHz": 1.52}, "O3": {"Vzz_1e21_V_per_m2": 7.77, "asymmetry": 0.81, "isotope": "17O", "quadrupole_coupling_size_MHz": 4.81, "highest_NQR_line_MHz": 1.31}, "O4": {"Vzz_1e21_V_per_m2": 9.08, "asymmetry": 0.51, "isotope": "17O", "quadrupole_coupling_size_MHz": 5.62, "highest_NQR_line_MHz": 1.61}, "O5": {"Vzz_1e21_V_per_m2": 2.47, "asymmetry": 0.36, "isotope": "17O", "quadrupole_coupling_size_MHz": 1.53, "highest_NQR_line_MHz": 0.448}}}, "ground_state": {"method": "r²SCAN", "program": "dft", "energy_above_hull_meV_per_atom": 105, "magnetic_order": "ferromagnetic", "kind_of_order_is_decided_in_this_method": false}, "notes_on_the_results": {"notes": ["Where the asymmetry is near 1, Vzz's sign and axis say little.", "The remaining notes are on the crystal's structure and ground state.", "The magnetic order is undecided, since the lowest states are too close to rank with confidence.", "The gap depends on the order: in r²SCAN and on the same k-points, another state, with opposed spins and no net moment, has a gap that is 0.10 eV wider.", "A distortion to a lower symmetry strains the crystal by up to 0.4% and shifts atoms by up to 0.03 Å, which is averaged out in the structure that is given.", "Without a U, the gap in r²SCAN of a compound with moments on an open d shell can be several times too narrow.", "The ground state leaves out spin–orbit coupling, which is strong on Rh, and can change or remove the moments, and with them the order and any gap."]}, "run_times": {"this_property": ["r²SCAN single point with electric field gradients (72 atoms, 80 k-points, spin-polarised): 18 min on 16 vCPUs (AMD EPYC)."]}}